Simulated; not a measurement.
{"formula": "LaMg2Ga", "space_group": "Cmcm", "property": "electric field gradients and quadrupole couplings", "method": {"name": "r²SCAN", "program": "dft", "known_error": "In our tests on 74 crystals, 83 quadrupole couplings of various elements lay typically 10% from the measured ones, and within 25% four times in five, though small ones can be far off."}, "notes": ["The gradients are for atoms at rest. Vzz is the tensor's principal value of largest size. A coupling is the size of eQVzz/h, for the isotope's tabulated quadrupole moment Q (Stone, IAEA, INDC(NDS)-0833, 2021)."], "caution": "Some of these results are doubtful; see the notes after them.", "values": {"sites": {"La": {"Vzz_1e21_V_per_m2": 11.9, "asymmetry": 0.58, "isotope": "139La", "quadrupole_coupling_size_MHz": 59.4, "highest_NQR_line_MHz": 12.3}, "Mg": {"Vzz_1e21_V_per_m2": -0.4, "asymmetry": 0.58, "isotope": "25Mg", "quadrupole_coupling_size_MHz": 1.91, "highest_NQR_line_MHz": 0.541}, "Ga": {"Vzz_1e21_V_per_m2": 5.3, "asymmetry": 0.65, "Vzz_axis": "along c", "isotope": "69Ga", "quadrupole_coupling_size_MHz": 21.9, "highest_NQR_line_MHz": 11.7}}}, "structure": {"cell": {"a": 4.669, "b": 11.226, "c": 7.521}, "sites": [["La", "4c", 0, 0.0756, 0.25], ["Mg", "8f", 0, 0.3597, 0.0555], ["Ga", "4c", 0, 0.7898, 0.25]], "relaxed_in": "r²SCAN", "starting_structure": "a calculated one from the Alexandria database"}, "ground_state": {"method": "r²SCAN", "program": "dft", "energy_above_hull_meV_per_atom": 48, "magnetic_order": "none"}, "notes_on_the_results": {"notes": ["By Löwdin's projections, Ga's p orbital along the axis of Vzz holds 1.09 electrons, and the two across it 1.16 each on average. These counts move charge from anions to cations, so they compare only between sites with like neighbours, and to about 0.03 electron. In our tests an imbalance of under 0.2 electron followed the gradient poorly.", "At La and Mg, a coarser mesh of k-points may change the gradient by up to a quarter, or by 0.04 × 10²¹ V/m² where it is small."]}, "run_times": {"this_property": ["r²SCAN single point with electric field gradients, 2 runs (8 atoms): 9 s (960 k-points) and 21 s (2,160 k-points) on 16 vCPUs (AMD EPYC).", "r²SCAN single point (8 atoms, 540 k-points): 28 s on 4 vCPUs (AMD EPYC).", "Together these used 9.9 vCPU-minutes."]}}